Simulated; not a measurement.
{"step": "CNC(CH3)NC* → CH3CNC* + CN*", "face": "Ru(0001)", "about": "Part of a network of reactions for the thermal atomic layer deposition of Ru on itself. The slab was cut from the crystal at rev-vdW-DF2's lattice (a = 2.711, c = 4.276 Å), and is 6.4 Å thick, with its lowest 50% of atoms held. In rev-vdW-DF2's tests of this slab with Cl, CO and an adatom, a finer k-mesh than the energies' moved an energy of adsorption by up to 0.01 eV (0.5%), a wider cell (where the site was the same) by 0.01 eV (0.6%), and more held layers by 0.07 eV (3.3%), where the percentages are of those energies' mean size.", "method": "Plane-wave PAW DFT in our DFT code. rev-vdW-DF2 made the structures and vibrations, from starts that learned potentials proposed, and r²SCAN+rVV10, optB88-vdW and RPBE are single points on those structures. optB88-vdW is close kin to rev-vdW-DF2, so their agreement shows little, and RPBE has no dispersion, so it binds large fragments too weakly. A star marks what is adsorbed. Each fragment is alone in its cell on a clean face, where a film that grows is crowded and rough. Energies are electronic, with no zero-point energy unless they say so. The slab is Ru64, with its lowest 32 atoms held, in a cell of 1.02 nm² by 25 Å, with a dipole correction. Its k-mesh is 2×2 shifted for structures and 3×3 shifted for energies, which are extrapolated from a Gaussian smearing of 0.2 eV. Each energy had a search for lower electronic states. rev-vdW-DF2's also tested for a magnet, and the other methods have spin only where it found one. Wavenumbers are with the slab held still, so by the reduced mass the stretch of a bond to one of its atoms is too low, by up to about half where that atom is much the lighter. Reactants and products are each at their lowest found, and apart, from runs that aren't among those timed here. Atoms count as bonded within 1.22 times the sum of their covalent radii plus 0.1 Å, and hollows of different stacking aren't told apart.", "search": "The learned potential PET-MAD began 18 scans and 40 guesses with the bonds half made, and refined the lowest, which it also tried at 24 other places. Another learned potential climbed from 32 copies of the lowest tops. DFT tried 3 of the lowest paths, and a lower one may exist. Moves between sites and conformers are taken to be faster than the step. One calculator jumped between all these structures, which is the likely cause of any warning on its trajectory's energy.", "known_errors": ["Against 15 barriers of small molecules on Ru, Rh, Ir and NiAl, derived from measurements (three are those of functionals that match molecular beams, one of them RPBE), the mean absolute error was 0.41 eV (46% of the mean size) in rev-vdW-DF2, 0.50 (55%) in r²SCAN+rVV10, 0.35 (39%) in optB88-vdW and 0.16 (18%) in RPBE. On average rev-vdW-DF2 put the 7 from the gas 0.56 eV (77%) too low, the 5 splittings on the surface 0.29 eV (31%) too low and the 3 recombinations 0.28 eV (22%) too high. In rev-vdW-DF2, 29 differences between them of over 0.2 eV (0.87 on average) were 58% off, and 86% had the right sign. So rev-vdW-DF2 missed our pass mark (0.2 eV and 25%, with differences under 50% off and 85% right in sign). RPBE met it. Trends between faces are barely tested. No measured case had a halogen, a precursor or a large ligand, or was on Mo or a silicide.", "A random 162 steps were searched again on PET-MAD alone, about three times as hard and from another seed. In rev-vdW-DF2 its top was over 0.1 eV lower (about 14% of a typical barrier) in 24, and that much higher in 11. Only 10 of the lower ones were converged saddles that lead to the products, and those were at most 0.5 eV lower.", "As a test of the program alone, VASP made r²SCAN+rVV10 single points on the same structures for 1099 steps of smaller fragments without spin. Its barriers differed from our DFT code's by a mean 0.004 eV (0.6% of their mean size), and by at most 0.03."], "outcome": "The top is a saddle that was converged on DFT's forces, with a negative curvature along its mode. DFT relaxations from its two sides gave the structures before and after it. Those could stop at 0.05 eV/Å, so either may be a shelf and no true minimum.", "top_above_the_reactants_eV": {"rev-vdW-DF2": 1.4, "r²SCAN+rVV10": 1.28, "optB88-vdW": 1.5, "RPBE": 1.89, "range": "0.61 eV, 40% of their mean size (0.22 eV without RPBE)"}, "reaction_energy_eV": {"rev-vdW-DF2": 0.45, "r²SCAN+rVV10": 0.21, "optB88-vdW": 0.54, "RPBE": 0.86, "range": "0.65 eV, 126% of their mean size (0.33 eV without RPBE)", "signs": "agree"}, "rates": {"about": "By transition-state theory, at kT/h over the highest in free energy of the top and the two sides, with no tunnelling, diffusion or count of equivalent paths. Where two fragments meet, a constant is per site, and is to be multiplied by both coverages. The adsorbate's atoms vibrate harmonically on a rigid slab, with imaginary modes and those under 50 cm⁻¹ raised to that, which understates the entropy of what is loosely bound.", "°C": [200, 300, 400], "forward": {"rev-vdW-DF2_zero_point_change_to_the_top_eV": -0.09, "rev-vdW-DF2_prefactor_over_the_top_at_300_°C_per_s": "1.2e+12", "log10_rate_constant_per_s": {"rev-vdW-DF2": [-1.8, 0.6, 2.4], "r²SCAN+rVV10": [-0.6, 1.7, 3.3], "optB88-vdW": [-2.9, -0.3, 1.6], "RPBE": [-7.0, -3.7, -1.3], "range": [6.4, 5.4, 4.6], "range_without_RPBE": [2.3, 2.0, 1.7]}}, "backward": {"rev-vdW-DF2_zero_point_change_to_the_top_eV": 0.01, "rev-vdW-DF2_prefactor_over_the_top_at_300_°C_per_s": "2.3e+12", "log10_rate_constant_per_s": {"rev-vdW-DF2": [2.2, 4.0, 5.2], "r²SCAN+rVV10": [0.9, 2.9, 4.3], "optB88-vdW": [2.0, 3.8, 5.1], "RPBE": [1.3, 3.3, 4.6], "range": [1.3, 1.1, 0.9], "range_without_RPBE": [1.3, 1.1, 0.9]}}}, "in_rev-vdW-DF2": {"apart": {"CNC(CH3)NC*": "C to 3 Ru (×2)", "CN*": "C to 3 Ru; N to 2 Ru", "CH3CNC*": "C to 3 Ru; N to 1 Ru; C to 2 Ru"}, "along_the_path": {"before": {"eV_against_the_top_on_the_structures_mesh": -1.36, "parting_C3–N8_Å": 1.36, "bonded": "C to 3 Ru (×2); N to 1 Ru (×2)"}, "top": {"eV_against_the_top_on_the_structures_mesh": 0.0, "parting_C3–N8_Å": 2.01, "bonded": "C to 3 Ru (×2); N to 1 Ru (×2); C to 2 Ru"}, "after": {"eV_against_the_top_on_the_structures_mesh": -0.53, "parting_C3–N8_Å": 3.02, "bonded": "C to 3 Ru (×2); N to 1 Ru; C to 2 Ru; N to 2 Ru"}}, "at_the_top": {"bonds_to_the_slab_Å": {"C1–Ru(s)": [2.0, 2.02, 2.09], "N2–Ru(s)": [2.17], "C3–Ru(s)": [2.22, 2.31], "N8–Ru(s)": [2.19], "C9–Ru(s)": [2.03, 2.05, 2.2]}, "own_bonds_Å": {"C1–N2": 1.36, "N2–C3": 1.37, "C3–C4": 1.5, "C4–H5": 1.1, "C4–H6": 1.12, "C4–H7": 1.1, "N8–C9": 1.26}, "bader_charge_e": -1.3, "bader_charges_e": {"C1": 0.02, "N2": -1.03, "C3": 0.29, "C4": 0.02, "H5": 0.06, "H6": -0.01, "H7": 0.07, "N8": -0.99, "C9": 0.28}, "work_function_eV": {"clean": 5.3, "with_it": 5.16}, "d_band_centre_of_the_bonded_atoms_when_clean_eV": -1.46, "largest_move_of_a_slab_atom_Å": 0.2, "wavenumbers_cm-1": "406i 115 159 175 254 263 306 323 370 415 438 488 494 514 618 861 973 1025 1131 1207 1330 1368 1416 1457 2665 2964 3037", "structure_Å": "C1 0.00 0.00 1.30; N2 -0.87 -0.69 2.08; C3 -1.02 -2.04 1.87; C4 -1.98 -2.78 2.75; H5 -2.32 -2.14 3.58; H6 -2.90 -3.12 2.22; H7 -1.50 -3.69 3.14; N8 0.77 -2.88 2.21; C9 1.56 -2.28 1.43; Ru(s) 1.43 -0.73 0.09; Ru(s) -0.02 1.64 0.11; Ru(s) -1.47 -0.74 0.00; Ru(s) -0.05 -3.11 0.19; Ru(s) 2.79 -3.12 0.04"}}, "run_times": ["a search for a fragment's poses with the learned potential PET-MAD (73 atoms): 248 s on 16 vCPUs (AMD EPYC).", "a search for a step's saddles with the learned potential PET-MAD (73 atoms): 351 s on 16 vCPUs (AMD EPYC).", "rev-vdW-DF2 search for a saddle and its ends in our DFT code, with the learned potential PET-MAD choosing the steps, 2 runs (73 atoms): 397 to 556 s each on 16 vCPUs (AMD EPYC).", "rev-vdW-DF2 relaxation of a slab in our DFT code (64 atoms): 29 s on 16 vCPUs (AMD EPYC).", "rev-vdW-DF2 single point on a slab in our DFT code, with a search for lower electronic states, 3 runs (64 to 73 atoms): 18 to 319 s each on 16 vCPUs (AMD EPYC).", "r²SCAN+rVV10 single point on a slab in our DFT code, with a search for lower electronic states, 2 runs (64 to 73 atoms): 115 to 212 s each on 16 vCPUs (AMD EPYC).", "optB88-vdW single point on a slab in our DFT code, with a search for lower electronic states, 2 runs (64 to 73 atoms): 35 to 55 s each on 16 vCPUs (AMD EPYC).", "RPBE single point on a slab in our DFT code, with a search for lower electronic states, 2 runs (64 to 73 atoms): 31 to 41 s each on 16 vCPUs (AMD EPYC).", "searches for saddles and their ends with a learned potential, and not DFT (73 atoms): 15 s on one shared H100.", "rev-vdW-DF2 force constants of an adsorbate by finite differences in our DFT code, 2 runs (73 atoms): 334 to 409 s each on 16 vCPUs (AMD EPYC)."]}